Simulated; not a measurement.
{"series": "Wet etching by H₃PO₄, with 3 further water molecules: Si(NH₂)–NHSiH₃, with NH₂ or NHSiH₃ on the centre", "what_changes": "the number of NHSiH₃ groups on the centre", "about": "These values are gathered from the members' own records, and the series may have further members that aren't given here. A pair of members is compared in the methods that have both. The methods disagree on it if two put it in opposite orders, each by more than any stated margin, and it's otherwise too close to tell if one is within that margin. Signs are counted likewise. A percentage is null where the mean size is within the margin. Agreement between methods doesn't show that they're right.", "quantities": [{"quantity": "the free-energy barrier at 25 °C, in kJ/mol, as the largest rise from the separate reactants, their complex or an intermediate", "methods_and_checks": ["Each cluster is a free molecule, whose name gives the bond that breaks after a dash, or as atoms 1 and 2 of its SMILES, and one step's rate isn't a film's etch rate. The functionals' values are def2-TZVPD single points by PySCF 2.15.1, in SMD water unless another continuum is named, on B3LYP-D4's structures, which a learned potential proposed, and with B3LYP-D4's vibrations. Any CCSD(T) is Psi4 1.11's DLPNO, with MP2's correction to the basis limit and ωB97M-V's solvation. The separate reactants are the cluster alone, and the etchant with its waters, each at 1 mol/L but for water, which is pure. Every method's barrier is along the path whose top is the lowest found by ωB97M-V, though it may start from a minimum beside that path, and every method's highest free energy is on that same path, which needn't be the lowest by the other methods. These calculations missed their check against measurements. ωB97M-V's barriers are 13 kJ/mol (17%) off on average for molecules in water, and order 49 of 53 clearly different pairs rightly, but its differences are about as far off as the measured ones are large. Against films' etch rates it's 27 kJ/mol (30%) off for Si, Ge and their compounds, and 44 (54%) too low for metals' oxides. It orders only 24 of 35 clear pairs of films rightly, and wrongly makes nitride faster than silica in dilute HF, and Ge slower than Si in H₂O₂."]}, {"quantity": "the path's highest free energy above the separate reactants at 25 °C, in kJ/mol", "methods_and_checks": ["Each cluster is a free molecule, whose name gives the bond that breaks after a dash, or as atoms 1 and 2 of its SMILES, and one step's rate isn't a film's etch rate. The functionals' values are def2-TZVPD single points by PySCF 2.15.1, in SMD water unless another continuum is named, on B3LYP-D4's structures, which a learned potential proposed, and with B3LYP-D4's vibrations. Any CCSD(T) is Psi4 1.11's DLPNO, with MP2's correction to the basis limit and ωB97M-V's solvation. The separate reactants are the cluster alone, and the etchant with its waters, each at 1 mol/L but for water, which is pure. Every method's barrier is along the path whose top is the lowest found by ωB97M-V, though it may start from a minimum beside that path, and every method's highest free energy is on that same path, which needn't be the lowest by the other methods. These calculations missed their check against measurements. ωB97M-V's barriers are 13 kJ/mol (17%) off on average for molecules in water, and order 49 of 53 clearly different pairs rightly, but its differences are about as far off as the measured ones are large. Against films' etch rates it's 27 kJ/mol (30%) off for Si, Ge and their compounds, and 44 (54%) too low for metals' oxides. It orders only 24 of 35 clear pairs of films rightly, and wrongly makes nitride faster than silica in dilute HF, and Ge slower than Si in H₂O₂."], "members": [{"member": "Si(NH₂)₃–NHSiH₃", "ωB97M-V": 7.8, "PBE0-D3(BJ)": 4.6, "r²SCAN-D4": 4.5, "LC-ωPBE-D3(BJ)": 4.6, "CCSD(T)": 16.0, "ωB97M-V in C-PCM": 18.1}, {"member": "Si(NHSiH₃)(NH₂)₂–NHSiH₃", "ωB97M-V": 11.7, "PBE0-D3(BJ)": 5.2, "r²SCAN-D4": 5.3, "LC-ωPBE-D3(BJ)": 5.8, "ωB97M-V in C-PCM": 14.2}, {"member": "Si(NHSiH₃)₂(NH₂)–NHSiH₃", "ωB97M-V": 19.2, "PBE0-D3(BJ)": 17.7, "r²SCAN-D4": 17.2, "LC-ωPBE-D3(BJ)": 16.5, "ωB97M-V in C-PCM": 30.7}], "agreement": {"margin": 4.0, "all methods": {"on_each_member's_sign": {"agree": 3, "disagree": 0}, "on_each_pair's_order": {"agree": 2, "disagree": 0, "too_close_to_tell": 1}}, "PBE0-D3(BJ) against ωB97M-V": {"on_each_member's_sign": {"agree": 3, "disagree": 0}, "on_each_pair's_order": {"agree": 2, "disagree": 0, "too_close_to_tell": 1}, "mean_difference": -3.73, "mean_absolute_difference_as_percent_of_the_mean_size": 28.9, "mean_absolute_difference_in_changes_between_members_as_percent_of_their_mean_size": 43.9}, "r²SCAN-D4 against ωB97M-V": {"on_each_member's_sign": {"agree": 3, "disagree": 0}, "on_each_pair's_order": {"agree": 2, "disagree": 0, "too_close_to_tell": 1}, "mean_difference": -3.9, "mean_absolute_difference_as_percent_of_the_mean_size": 30.2, "mean_absolute_difference_in_changes_between_members_as_percent_of_their_mean_size": 38.6}, "LC-ωPBE-D3(BJ) against ωB97M-V": {"on_each_member's_sign": {"agree": 3, "disagree": 0}, "on_each_pair's_order": {"agree": 2, "disagree": 0, "too_close_to_tell": 1}, "mean_difference": -3.93, "mean_absolute_difference_as_percent_of_the_mean_size": 30.5, "mean_absolute_difference_in_changes_between_members_as_percent_of_their_mean_size": 28.1}, "ωB97M-V in C-PCM against ωB97M-V": {"on_each_member's_sign": {"agree": 3, "disagree": 0}, "on_each_pair's_order": {"agree": 2, "disagree": 0, "too_close_to_tell": 1}, "mean_difference": 8.1, "mean_absolute_difference_as_percent_of_the_mean_size": 62.8, "mean_absolute_difference_in_changes_between_members_as_percent_of_their_mean_size": 78.9}}}, {"quantity": "the free energy of the whole reaction with the neutral reagent, between separate molecules with no explicit water at 25 °C, in kJ/mol", "methods_and_checks": ["Each cluster is a free molecule, whose name gives the bond that breaks after a dash, or as atoms 1 and 2 of its SMILES, and one step's rate isn't a film's etch rate. The functionals' values are def2-TZVPD single points by PySCF 2.15.1, in SMD water unless another continuum is named, on B3LYP-D4's structures, which a learned potential proposed, and with B3LYP-D4's vibrations. Any CCSD(T) is Psi4 1.11's DLPNO, with MP2's correction to the basis limit and ωB97M-V's solvation. The separate reactants are the cluster alone, and the etchant with its waters, each at 1 mol/L but for water, which is pure.", "Against eight measured equilibria, ωB97M-V's net reactions are 28 kJ/mol (109%) too favourable for the four in which HF replaces a borate's OH, and 6 (47%) off on average for the rest."], "members": [{"member": "Si(NH₂)₃–NHSiH₃", "note": "The form of N[Si](N)(N)OP(=O)(O)O that is used has NH₃(Si) and O(P) in place of the named form's NH₂(Si) and OH(P), since none was found that is clearly lower by ωB97M-V.", "ωB97M-V": -74.6, "PBE0-D3(BJ)": -76.4, "r²SCAN-D4": -79.8, "LC-ωPBE-D3(BJ)": -78.6, "CCSD(T)": -73.0, "ωB97M-V in C-PCM": -64.8}, {"member": "Si(NHSiH₃)(NH₂)₂–NHSiH₃", "note": "The form of N[Si](N)(N[SiH3])OP(=O)(O)O that is used has NH₃(Si) and O(P) in place of the named form's NH₂(Si) and OH(P), since none was found that is clearly lower by ωB97M-V.", "ωB97M-V": -66.4, "PBE0-D3(BJ)": -67.9, "r²SCAN-D4": -71.6, "LC-ωPBE-D3(BJ)": -69.9, "CCSD(T)": -65.5, "ωB97M-V in C-PCM": -59.1}, {"member": "Si(NHSiH₃)₂(NH₂)–NHSiH₃", "note": "The form of N[Si](N[SiH3])(N[SiH3])OP(=O)(O)O that is used has NH₃(Si) and O(P) in place of the named form's NH₂(Si) and OH(P), since none was found that is clearly lower by ωB97M-V.", "ωB97M-V": -59.3, "PBE0-D3(BJ)": -60.3, "r²SCAN-D4": -65.7, "LC-ωPBE-D3(BJ)": -60.6, "CCSD(T)": -60.9, "ωB97M-V in C-PCM": -51.6}], "agreement": {"margin": 4.0, "all methods": {"on_each_member's_sign": {"agree": 3, "disagree": 0}, "on_each_pair's_order": {"agree": 3, "disagree": 0}}, "PBE0-D3(BJ) against ωB97M-V": {"on_each_member's_sign": {"agree": 3, "disagree": 0}, "on_each_pair's_order": {"agree": 3, "disagree": 0}, "mean_difference": -1.43, "mean_absolute_difference_as_percent_of_the_mean_size": 2.1, "mean_absolute_difference_in_changes_between_members_as_percent_of_their_mean_size": 5.2}, "r²SCAN-D4 against ωB97M-V": {"on_each_member's_sign": {"agree": 3, "disagree": 0}, "on_each_pair's_order": {"agree": 3, "disagree": 0}, "mean_difference": -5.6, "mean_absolute_difference_as_percent_of_the_mean_size": 8.4, "mean_absolute_difference_in_changes_between_members_as_percent_of_their_mean_size": 7.8}, "LC-ωPBE-D3(BJ) against ωB97M-V": {"on_each_member's_sign": {"agree": 3, "disagree": 0}, "on_each_pair's_order": {"agree": 3, "disagree": 0}, "mean_difference": -2.93, "mean_absolute_difference_as_percent_of_the_mean_size": 4.4, "mean_absolute_difference_in_changes_between_members_as_percent_of_their_mean_size": 17.6}, "CCSD(T) against ωB97M-V": {"on_each_member's_sign": {"agree": 3, "disagree": 0}, "on_each_pair's_order": {"agree": 3, "disagree": 0}, "mean_difference": 0.3, "mean_absolute_difference_as_percent_of_the_mean_size": 2.0, "mean_absolute_difference_in_changes_between_members_as_percent_of_their_mean_size": 20.9}, "ωB97M-V in C-PCM against ωB97M-V": {"on_each_member's_sign": {"agree": 3, "disagree": 0}, "on_each_pair's_order": {"agree": 3, "disagree": 0}, "mean_difference": 8.27, "mean_absolute_difference_as_percent_of_the_mean_size": 12.4, "mean_absolute_difference_in_changes_between_members_as_percent_of_their_mean_size": 16.3}}}]}